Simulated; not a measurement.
{"formula": "CrFe3Pt12", "space_group": "P4/mmm", "property": "band gap", "method": {"name": "HSE06, without phonons or spin–orbit coupling", "program": "dft", "known_error": "In our tests HSE06 closed several narrow gaps, of up to 0.3 eV, and an optical one of 0.75 eV. A zero can also be false where the real crystal has a lower symmetry."}, "notes": ["The remaining notes are on the crystal's structure and ground state.", "r²SCAN can give a metal moments that are too large, or that the real one lacks, and can choose the wrong order."], "structure": {"cell": {"a": 3.896, "c": 15.493}, "sites": [["Cr", "1a", 0, 0, 0], ["Fe", "1b", 0, 0, 0.5], ["Fe", "2g", 0, 0, 0.2505], ["Pt", "1c", 0.5, 0.5, 0], ["Pt", "1d", 0.5, 0.5, 0.5], ["Pt", "2h", 0.5, 0.5, 0.2508], ["Pt", "4i", 0, 0.5, 0.1271], ["Pt", "4i", 0, 0.5, 0.3754]], "relaxed_in": "r²SCAN", "starting_structure": "a calculated one from the Alexandria database"}, "values": {"band_gap_eV": 0.0}, "ground_state": {"method": "r²SCAN", "program": "dft", "energy_above_hull_meV_per_atom": 0, "band_gap_eV": 0.0, "band_gap_with_spin_orbit_eV": 0.0, "magnetic_order": "antiferromagnetic"}, "run_times": {"this_property": ["HSE06 single point with band energies (32 atoms, 18 k-points, bands at 7 k-points, spin-polarised): 2.1 min on 32 vCPUs (AMD EPYC).", "HSE06 single point (32 atoms, 18 k-points, spin-polarised): 2.1 min on 16 vCPUs (AMD EPYC).", "Together these used 1.7 vCPU-hours."]}}